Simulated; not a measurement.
{"formula": "CeU4O10", "space_group": "I4/mmm", "property": "relaxed structure and formation energy", "method": {"name": "r²SCAN+U (U = 1 eV on Ce and 1 eV on uranium)", "program": "dft", "known_error": "On oxides and halides of Ce and uranium in our tests, it missed measured formation enthalpies by 0.04 eV per atom on average."}, "notes": ["A learned potential took the relaxation's first steps, and DFT finished it. No distortion of lower symmetry was looked for, except any that an order of spins or orbitals brings, so the crystal may be unstable against one.", "The values with spin–orbit coupling rest on a further run, with no atom moved and the spins started along c. All the others leave it out.", "The hull is built from a list of measured and predicted phases of these elements, in the same method. Most of those were relaxed by a learned potential and then loosely by DFT, which in a few left the potential's cell as it was.", "The energies of the metals with a U, and of O₂, F₂ and Cl₂, each have a shift that is fitted to measured formation enthalpies.", "The states at the Fermi level are averaged over about 0.1 eV.", "A label such as U1 counts that element's sites, in the structure's order.", "The formation energy is relative to Ce's fitted energy, uranium's fitted energy and O₂'s fitted energy.", "The moments on uranium are the spins alone, without the orbital moment, which opposes the spin and is usually as large or larger. The real moments on uranium, and their order, may be quite different, or they may vanish.", "Uranium has no stable isotope, so this crystal is radioactive.", "The formation energy isn't corrected for spin–orbit coupling.", "r²SCAN+U can choose the wrong magnetic order, or give one to a crystal that really has none."], "caution": "Some of these results are doubtful; see the notes after them.", "values": {"formation_energy_eV_per_atom": -3.705, "energy_above_hull_meV_per_atom": 18, "band_gap_eV": 0.0, "states_at_fermi_level_per_eV_per_atom": 0.26, "unenhanced_sommerfeld_coefficient_mJ_per_K2_per_mol_of_atoms": 0.61, "density_g_per_cm3": 10.17, "volume_Å3_per_atom": 13.63, "magnetic_order": "ferromagnetic", "kind_of_order_is_decided_in_this_method": false, "net_moment_μB_per_formula_unit": 8.0, "band_gap_with_spin_orbit_eV": 0.0, "states_at_fermi_level_with_spin_orbit_per_eV_per_atom": 0.27, "dimensions_of_bonding": 3, "is_polar": false, "nearest_neighbours_Å": {"U–O": 2.32, "Ce–O": 2.4}, "neighbours": {"Ce": "8 O at 2.40 Å [CeO₈ cube]", "U1": "8 O (4 at 2.35 and 4 at 2.37 Å) [UO₈ cube]", "U2": "8 O (4 at 2.32 and 4 at 2.40 Å) [UO₈ cube]", "O1": "4 U at 2.37 Å", "O2": "2 U at 2.32 Å and 2 Ce at 2.40 Å", "O3": "4 U (2 at 2.35 and 2 at 2.40 Å)"}, "shortest_distances_of_other_pairs_Å": {"Ce–U": 3.85, "Ce–Ce": 3.87, "U–U": 3.87}, "lowest_mixture_of_other_formulas": [{"formula": "UO2", "space_group": "Cmce", "share_of_atoms": 0.6, "formation_energy_eV_per_atom": -3.696, "structure_is_from": "our own calculations"}, {"formula": "CeUO4", "space_group": "R-3m", "share_of_atoms": 0.4, "formation_energy_eV_per_atom": -3.764, "structure_is_from": "the Materials Project"}], "energy_above_that_mixture_meV_per_atom": 18}, "structure": {"cell": {"a": 3.868, "c": 27.326}, "sites": [["Ce", "2a", 0, 0, 0], ["U", "4e", 0, 0, 0.1997], ["U", "4e", 0, 0, 0.401], ["O", "4d", 0, 0.5, 0.25], ["O", "8g", 0, 0.5, 0.0522], ["O", "8g", 0, 0.5, 0.151]], "relaxed_in": "r²SCAN+U (U = 1 eV on Ce and 1 eV on uranium)", "before_relaxation": {"source": "a guess, made by putting other elements into another crystal's structure, and relaxing or resizing it with learned potentials", "space_group": "I4/mmm", "cell": {"a": 3.841, "c": 27.206}, "sites": [["Ce", "2a", 0, 0, 0], ["U", "4e", 0, 0, 0.1999], ["U", "4e", 0, 0, 0.4006], ["O", "4d", 0, 0.5, 0.25], ["O", "8g", 0, 0.5, 0.0522], ["O", "8g", 0, 0.5, 0.1508]]}}, "notes_on_the_results": {"notes": ["A like structure relaxes to a lower minimum, which may have another magnetic order, so the kind of order isn't decided.", "Through its 8 O, Ce shares edges with 4 Ce and 8 U. Through its 8 O, U1 shares edges with 12 U. Through its 8 O, U2 shares edges with 4 Ce and 8 U.", "Another structure of this formula, one built by analogy with a form of CeTh₄O₁₀, in space group C2, which starts out like the crystal and relaxes to a lower minimum, lies 10 meV per atom below the crystal. That structure has a formation energy of −3.714 eV per atom and 13.7 Å³ per atom, and is listed with 15 atoms in its primitive cell. On its own mesh of k-points, that structure's gap is zero in r²SCAN+U (a full calculation may find another magnetic order, and a gap that differs by about 1 eV).", "The magnetic order is undecided, since the lowest states are too close to rank with confidence.", "An order of the f orbitals strains the crystal by up to 0.3% and shifts atoms by up to 0.01 Å, which is averaged out in the structure that is given.", "Occupations of the f shells' natural orbitals, out of 1 for each spin, with U = 1 eV on Ce and 1 eV on uranium: Ce, majority 0.54, 0.09, 0.04, 0.03 × 2, 0.02 × 2 and minority 0.08, 0.03 × 2, 0.02 × 4; U1, majority 0.98, 0.89, 0.17, 0.08 × 2, 0.06, 0.05 and minority 0.13, 0.06, 0.05 × 2, 0.04 × 3; U2, majority 0.96, 0.90, 0.17, 0.08, 0.07, 0.06, 0.05 and minority 0.13, 0.06, 0.05 × 2, 0.04 × 3. These 5f orbitals are found without spin–orbit coupling, which would mix them, so the real states are combinations of them.", "The electrons with a U may settle in several states, and this is the lowest that a search found in this cell. The orbitals with a U have less symmetry than the starting structure, and the atoms were free to follow. The moment on Ce is the spin alone, without the orbital moment, which opposes the spin and is usually larger.", "The crystal comes out as a metal with its U, which suits insulators: a U favours moments, and an order of charges or orbitals that would open a gap can be missed."]}, "run_times": {"relaxation_and_ground_state": ["The learned potential PET-OMat, first guess at the structure, which DFT may not use (15 atoms): 10 s on 4 vCPUs (AMD EPYC).", "r²SCAN+U single point, 6 runs (15 atoms): from 28 s (25 k-points, spin-polarised, light settings) to 14 min (49 k-points, spin-polarised) on 4 vCPUs, summing to 38 min.", "r²SCAN+U single point, 24 runs (spin-polarised): from 65 s (15 atoms, 120 k-points, light settings) to 8.0 min (30 atoms, 60 k-points, light settings) on 16 vCPUs, summing to 85 min.", "r²SCAN+U single point (60 atoms, 96 k-points, spin-polarised, light settings): 21 min on 32 vCPUs (Intel Xeon).", "r²SCAN+U search for the lowest filling of the orbitals, 3 runs (15 atoms, spin-polarised, light settings): from 1.8 min (15 k-points) to 27 min (25 k-points) on 4 vCPUs, summing to 43 min.", "r²SCAN+U relaxation, 7 runs (spin-polarised): from 21 min (15 atoms, 200 k-points, 9 steps) to 2.7 h (30 atoms, 240 k-points, 4 steps) on 16 vCPUs (Intel Xeon), summing to 6.2 h.", "r²SCAN+U single point, with its SCF unconverged (15 atoms, 60 k-points, spin-polarised): 7.0 min on 4 vCPUs (Intel Xeon).", "r²SCAN+U single point, with its SCF unconverged (60 atoms, 96 k-points, spin-polarised, light settings): 36 min on 32 vCPUs (Intel Xeon).", "r²SCAN+U relaxation, with its SCF unconverged (15 atoms, 200 k-points, spin-polarised, 2 steps): 18 min on 16 vCPUs (Intel Xeon).", "r²SCAN+U single point, out of memory (60 atoms, 96 k-points, spin-polarised, light settings): 4 s on 32 vCPUs (Intel Xeon).", "r²SCAN+U single point with band energies, 2 runs (15 atoms, 480 k-points, spin-polarised): 8.6 min (bands at 354 k-points) and 27 min (bands at 58 k-points) on 16 vCPUs (Intel Xeon).", "r²SCAN+U single point with density of states (15 atoms, 120 k-points, 960-point k-mesh for the density of states, spin-polarised): 4.7 min on 16 vCPUs (Intel Xeon).", "r²SCAN+U+SOC single point with density of states (15 atoms, 120 k-points, 960-point k-mesh for the density of states): 21 min on 16 vCPUs (Intel Xeon).", "Together these used 179 vCPU-hours."]}}